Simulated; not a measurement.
{"title": "Selective deposition: binding and first reactions of MeSH [methanethiol] on amorphous SiO₂ with 4.1 OH per nm²", "notation": "A star marks what is bound to the surface.", "series": [{"series": "Selective deposition: MeSH [methanethiol] on each surface", "what_changes": "the surface"}, {"series": "Selective deposition: each inhibitor on amorphous SiO₂ with 4.1 OH per nm²", "what_changes": "the inhibitor"}], "method": {"slab": "The slab was cut from a glass that the learned potential PET-MAD-S 1.6 quenched from the melt, and that r²SCAN+rVV10 relaxed to zero stress. Its lower part is held, and the cut bonds there are capped with H or OH. That potential chose which silanols to condense, and annealed the top, and r²SCAN+rVV10 then chose among several forms. For this record DFT relaxed all but the 34 held atoms of the slab's 101 (Si₂₉H₁₂O₆₀), in a periodic cell of 12.05 by 12.04 Å at 91° (1.45 nm²) that is 27.5 Å high.", "dft": "Plane-wave PAW DFT, with a cutoff of 540 eV (around which the plane waves fade out), the Γ point alone, Gaussian smearing of 0.01 eV and a dipole correction. Each gas is one molecule in a box, at the same cutoff. Structures were converged on r²SCAN+rVV10's own forces, to 0.03 eV/Å unless a doubt says otherwise, by our optimiser, in which a learned potential only chooses the next point. Each energy is then a single point with a search for lower electronic states, magnetic ones included. The values in HSE06-D3(BJ), optB88-vdW, rev-vdW-DF2 and ωB97M-V are such single points on r²SCAN+rVV10's structures, and not those methods' own minima or saddles.", "search_for_poses": "Poses of the whole molecule were proposed by the learned potential PET-MAD-S 1.6.0 and another learned potential, from 208 starts and by brief heating. DFT relaxed 7 of the lowest. The bound state is the lowest that stayed whole, of those and of the reactions' own starts, and a lower one may exist.", "search_for_reactions": "The sorts of reaction were chosen by rule, from the molecule's groups and the face's sites. Each was searched with the potential PET-MAD (PET-MAD-S 1.6, learned from r²SCAN without spin), with D3(BJ) added, from many docked starts at a few sites of each kind and from the lowest poses, by climbing from half-made bonds and by driving them. A second search with a learned potential proposed further paths. DFT followed the likeliest paths of the likeliest sorts, going by their tops and by how firmly their products are held. A product is its own path's, and a lower one may lie at another site. A saddle has a negative curvature in DFT, and was followed down on both sides. No barrier was searched for between the gas, the bound state and a path's own start. A lower path, or another reaction altogether, may exist.", "warnings": "The optimiser's points go through the program's interface for dynamics, which can warn of a trajectory's energy whenever the search jumps to an unrelated structure. A real change of electronic state at a given structure shows against its single point, and is then listed as a doubt.", "states": "All of these are r²SCAN+rVV10's, unless a key names another method. An atom's number is its place in the cell, and a bonded neighbour is any atom within about 1.3 times the sum of the covalent radii, which at a saddle can be a mere contact. Energies count from the surface before the step, with any arriving gas far away. An imaginary wavenumber is from DFT's curvature along a direction that the optimiser's model gave, so its size is a lower limit. A slab's gap and edges are those of the whole thin slab at its k-points, surface states and underside included, so they aren't the material's own. Where a molecule has no bound empty level, its LUMO is a state of its box. The dipole is the whole cell's, and is positive where its positive end is on top. Lists of vibrations hold the other atoms still, and so can give a smaller imaginary one. Positions are those of the molecule and the atoms that hold it, with the vacuum along +z."}, "known_errors": ["This method's transition states missed our check against measurements: r²SCAN+rVV10 put 18 of 19, mostly of small molecules on silicon and metals, lower against the gas than experiments do, and was off by 0.38 eV on average (76% of their mean size, or 3.7 decades in a rate at 250 °C), and rev-vdW-DF2 by 0.30 eV (59%). A second check judged r²SCAN+rVV10's mean errors by pass marks that we fixed beforehand. Its measurements are mostly of small molecules, and its desorptions mostly of weakly bound ones, near 200 K. The 55 free-energy barriers to desorption from metals were 22% off, mostly too high, which passes, but is no better than guessing one value for all (rev-vdW-DF2 was 30% off, mostly too low, and misses). Without Au and Ag r²SCAN+rVV10's error is 32%, which would miss. The 31 on bare oxides and graphite were 18% off, which passes (rev-vdW-DF2 was 29% off, and misses). The 20 prefactors of desorption were 1.5 decades off, mostly too high, which only just passes, but is no better than guessing one value for all. The 16 free-energy barriers to a first reaction on metals were 26% off, mostly too low, which misses (rev-vdW-DF2 was 26% off, mostly too low, and misses). The 14 free-energy barriers to a layer's decomposition on metals were 51% off, mostly too high, which misses, and is no better than guessing one value for all (rev-vdW-DF2 was 50% off, and misses). The worst was four times too high, in a perfect layer that left its fragments no free site, and 3 more layers gave no value. The 10 chances that a precursor reacts at a collision were 4.2 decades off, too high in 8, which misses, and is no better than guessing one value for all (rev-vdW-DF2 was 4.0 decades off, too high in 8, and misses). About half of those references are our estimates from the dose that saturates a face, whereas the calculation is for its best site. The 12 chances that H₂ or CH₄ reacts at a collision with a metal were 1.6 decades off, too high in 12, which passes (rev-vdW-DF2 was 1.0 decades off, too high in 10, and passes). The 43 full layers' densities were 27% off, which misses. On metals the outcome was right for 42 of 43 molecules that react on heating, and 18 of 27 that leave whole, which misses. Another 5 of its slowest cases hadn't ended. No rate was checked for a precursor of Mo, Ru or Hf, on a native oxide, or for any precursor on a layer.", "In r²SCAN+rVV10, 39 bound states moved by 0.02 eV on average (1% of the binding), and by 0.2 eV at most. The tops of 34 fastest reactions moved by 0.11 eV (11% of the barrier): four were lower by 0.1 to 0.5 eV, and three were higher, the worst by 0.8 and 1.2 eV. Once a slower reaction's top fell by 0.5 eV, which made it the fastest. Both searches share their potentials and their rules for sites, so they can miss the same path.", "Outside the rates, energies are electronic ones, extrapolated to no smearing, with no zero-point, thermal or entropy terms and no spin–orbit coupling. They hold for this slab and coverage, and the slab's size wasn't varied for this case.", "The face is one ideal slab, without steps, defects or impurities other than any that its description names, and it carries one such molecule in each cell.", "These are calculated steps on ideal slabs, and no forecast of whether or where a film grows, even where the methods agree. A rule that we built on such steps called 22 of 50 published cases of selective deposition rightly (44%), where always saying “no selectivity” gets 25.", "The SiO₂ slab isn't in its lowest form. The values here count from the slab as it was prepared, unless they say otherwise."], "doubts": ["This is one patch of 1.5 nm² of one glass, whose sites differ from each other and from other patches'. It has strained small rings, and hollows about 5 Å deep."], "binding": {"value": {"quantity": "adsorption energy, which is negative where it binds. With its sign turned it's the barrier to desorption, if none lies in the way of adsorption", "eV": {"r²SCAN+rVV10": -0.67, "HSE06-D3(BJ)": -0.76, "optB88-vdW": -0.79, "rev-vdW-DF2": -0.67, "ωB97M-V": -0.65}, "agreement": "The slab's 5 methods with dispersion agree on the sign, and span 0.14 eV, or 21% of r²SCAN+rVV10's value."}, "relaxed_poses_above_the_lowest_in_r²SCAN+rVV10_eV": "0.00, 0.02, 0.03, 0.03, 0.08, 0.19, 0.22. These are the relaxations' own energies, before any search for a lower magnetic state.", "held_by": "2 hydrogen bonds between its S and the face's H", "shortest_distances_Å": {"its S to the face's H": 2.36}, "states": {"the surface alone": {"bonded_neighbours_Å": {"H93": "O92 0.96", "H101": "O100 0.96"}, "bader_charges_e": {"H93": 0.61, "H101": 0.62}, "gap_eV": {"r²SCAN+rVV10": 6.22, "HSE06-D3(BJ)": 7.34}, "band_edges_from_the_vacuum_eV": {"r²SCAN+rVV10": {"highest_filled": -8.15, "lowest_empty": -1.93}, "HSE06-D3(BJ)": {"highest_filled": -9.09, "lowest_empty": -1.75}}, "dipole_e_Å": -0.49}, "the free molecule": {"bonded_neighbours_Å": {"S103": "H107 1.34, C102 1.81"}, "bader_charges_e": {"S103": 0.02}, "homo_lumo_gap_eV": {"r²SCAN+rVV10": 5.39, "HSE06-D3(BJ)": 5.77}}, "the bound molecule": {"bonded_neighbours_Å": {"H93": "O92 0.97", "H101": "O100 0.97", "S103": "H107 1.34, C102 1.82"}, "bader_charges_e": {"H93": 0.61, "H101": 0.62, "S103": -0.04, "sum over the atoms from the gas": 0.07}, "gap_eV": {"r²SCAN+rVV10": 5.19, "HSE06-D3(BJ)": 6.0}, "dipole_e_Å": -0.57}}, "vibrations": {"method": "r²SCAN+rVV10, harmonic, with imaginary wavenumbers written as negative", "moving_atoms": "CH4S", "zero_point_energy_less_the_reactants_eV": 0.04, "wavenumbers_per_cm": [3167, 3159, 3058, 2678, 1470, 1462, 1347, 1095, 977, 798, 693, 357, 117, 106, 95, 74, 57, 45]}, "positions_Å": "O92 11.17 0.88 15.83; H93 12.07 1.23 15.75; O100 11.17 5.30 15.82; H101 11.95 4.72 15.86; C102 15.37 3.09 15.31; S103 13.62 3.01 15.79; H104 15.87 2.15 15.54; H105 15.38 3.25 14.23; H106 15.87 3.92 15.80; H107 13.80 2.86 17.11"}, "reactions": [{"sort": "condensation of its S–H with the face's O–H group", "equation": "OH* + MeSH → SMe* + H₂O", "reacting_bonds": {"where_the_path's_search_began": "in place of an OH bonded to one Si, with the molecule's proton passed on by an OH bonded to one Si", "bonds_to_form": ["Si74–S103", "H107–O96", "H97–O98"], "bonds_to_break": ["S103–H107", "O96–H97", "Si74–O98"]}, "outcome": "Two saddles were found on the path.", "clusters": "A value “on a cluster” is the slab's in ωB97M-V, plus the named method's less ωB97M-V's on CH12O5SSi2, which is cut from each structure around the reacting atoms, with H on its 6 cut bonds. A gas is its own cluster. Those runs are the DFT code's, all-electron and scalar-relativistic, with the functionals in x2c-TZVPPall with added diffuse functions, and with no counterpoise correction. CCSD(T) is on restricted Hartree–Fock orbitals, with a frozen core and frozen natural orbitals, in x2c-TZVPPall, and MP2 adds the step to x2c-QZVPPall with diffuse functions, without extrapolating. Whatever the cluster leaves out, such as most of a molecule's binding by dispersion, stays the hybrid's. As a test of the cut, the change from r²SCAN+rVV10 to ωB97M-V in the barrier differs by 0.04 eV between cluster and slab, or 3% of that value.", "reference": "Its energies count from another form of the surface, 0.02 eV below the prepared one in r²SCAN+rVV10, unlike the binding's. A barrier from the bound molecule, and the rates, take each state from its own form of the surface, and the plain difference of the two states' energies is 0.02 eV smaller.", "values": [{"quantity": "barrier, from the bound molecule to the highest saddle", "eV": {"r²SCAN+rVV10": 1.75, "HSE06-D3(BJ)": 1.87, "optB88-vdW": 1.85, "rev-vdW-DF2": 1.71, "ωB97M-V": 2.0}, "agreement": "The slab's 5 methods with dispersion span 0.29 eV, or 17% of r²SCAN+rVV10's value."}, {"quantity": "energy of the highest saddle, from the reactants apart", "eV": {"r²SCAN+rVV10": 1.08, "CCSD(T) on a cluster": 1.44, "HSE06-D3(BJ)": 1.1, "optB88-vdW": 1.06, "rev-vdW-DF2": 1.04, "ωB97M-V": 1.35}, "agreement": "The slab's 5 methods with dispersion agree on the sign, and span 0.31 eV, or 29% of r²SCAN+rVV10's value."}, {"quantity": "reaction energy with all the products on the surface, from the reactants apart", "eV": {"r²SCAN+rVV10": 0.32, "CCSD(T) on a cluster": 0.38, "HSE06-D3(BJ)": 0.27, "optB88-vdW": 0.2, "rev-vdW-DF2": 0.31, "ωB97M-V": 0.35}, "agreement": "The slab's 5 methods with dispersion agree on the sign, and span 0.15 eV, or 47% of r²SCAN+rVV10's value."}, {"quantity": "reaction energy with the by-product in the gas, from the reactants apart", "eV": {"r²SCAN+rVV10": 0.76, "CCSD(T) on a cluster": 0.79, "HSE06-D3(BJ)": 0.65, "optB88-vdW": 0.66, "rev-vdW-DF2": 0.68, "ωB97M-V": 0.76}, "agreement": "The slab's 5 methods with dispersion agree on the sign, and span 0.11 eV, or 14% of r²SCAN+rVV10's value."}, {"quantity": "desorption energy of the by-product, which includes the surface's relaxation afterwards, with no barrier searched for", "eV": {"r²SCAN+rVV10": 0.44, "CCSD(T) on a cluster": 0.4, "HSE06-D3(BJ)": 0.38, "optB88-vdW": 0.46, "rev-vdW-DF2": 0.37, "ωB97M-V": 0.41}, "agreement": "The slab's 5 methods with dispersion agree on the sign, and span 0.09 eV, or 20% of r²SCAN+rVV10's value."}], "notes": ["Where two minima follow each other on the path, the saddle between them wasn't located. They can differ in conformation or in bonding."], "states": [{"state": "the path's start", "is": "a minimum", "energy_eV": -0.35, "lengths_Å": {"Si74–S103": 4.44, "H107–O96": 2.21, "H97–O98": 1.76, "S103–H107": 1.35, "O96–H97": 0.97, "Si74–O98": 1.64}, "bonded_neighbours_Å": {"Si74": "O77 1.61, O78 1.62, O63 1.63, O98 1.64", "O96": "H97 0.97, Si72 1.61", "H97": "O96 0.97", "O98": "H99 0.96, Si74 1.64", "S103": "H107 1.35, C102 1.81", "H107": "S103 1.35"}, "bader_charges_e": {"Si74": 3.35, "O96": -1.49, "H97": 0.65, "O98": -1.43, "S103": -0.05, "H107": 0.05, "sum over the atoms from the gas": 0.05}, "gap_eV": {"r²SCAN+rVV10": 4.94, "HSE06-D3(BJ)": 5.72}, "dipole_e_Å": -0.05}, {"state": "saddle 1", "is": "a saddle", "energy_eV": 1.08, "lengths_Å": {"Si74–S103": 2.46, "H107–O96": 1.06, "H97–O98": 1.33, "S103–H107": 1.8, "O96–H97": 1.12, "Si74–O98": 1.76}, "angles_deg": {"H107–S103–Si74": 89, "O98–Si74–S103": 80, "S103–H107–O96": 154, "H97–O96–H107": 92, "O96–H97–O98": 155, "Si74–O98–H97": 112}, "imaginary_wavenumber_per_cm": 467, "bonded_neighbours_Å": {"Si74": "O63 1.65, O77 1.67, O78 1.71, O98 1.76, S103 2.46", "O96": "H107 1.06, H97 1.12, Si72 1.67", "H97": "O96 1.12", "O98": "H99 0.96, Si74 1.76", "S103": "C102 1.82, Si74 2.46", "H107": "O96 1.06"}, "bader_charges_e": {"Si74": 3.24, "O96": -1.42, "H97": 0.67, "O98": -1.37, "S103": -0.62, "H107": 0.56}, "gap_eV": {"r²SCAN+rVV10": 5.07, "HSE06-D3(BJ)": 5.84}, "dipole_e_Å": -0.11}, {"state": "intermediate 1", "is": "a minimum", "energy_eV": 0.58, "lengths_Å": {"Si74–S103": 2.18, "H107–O96": 0.98, "H97–O98": 0.99, "S103–H107": 2.21, "O96–H97": 1.71, "Si74–O98": 2.04}}, {"state": "intermediate 2", "is": "a minimum", "energy_eV": 0.7, "lengths_Å": {"Si74–S103": 2.19, "H107–O96": 0.97, "H97–O98": 0.99, "S103–H107": 2.22, "O96–H97": 1.73, "Si74–O98": 2.03}}, {"state": "saddle 2", "is": "a saddle", "energy_eV": 0.77, "lengths_Å": {"Si74–S103": 2.14, "H107–O96": 0.97, "H97–O98": 0.97, "S103–H107": 2.16, "O96–H97": 1.91, "Si74–O98": 2.55}, "angles_deg": {"H107–S103–Si74": 85, "O98–Si74–S103": 87, "S103–H107–O96": 145, "H97–O96–H107": 98, "O96–H97–O98": 150, "Si74–O98–H97": 100}, "imaginary_wavenumber_per_cm": 59, "bonded_neighbours_Å": {"Si74": "O77 1.61, O63 1.64, O78 1.67, S103 2.14", "O96": "H107 0.97, Si72 1.62", "H97": "O98 0.97", "O98": "H99 0.96, H97 0.97", "S103": "C102 1.82, Si74 2.14", "H107": "O96 0.97"}, "bader_charges_e": {"Si74": 3.21, "O96": -1.46, "H97": 0.62, "O98": -1.18, "S103": -0.76, "H107": 0.6}, "gap_eV": {"r²SCAN+rVV10": 5.28, "HSE06-D3(BJ)": 6.07}, "dipole_e_Å": -0.07}, {"state": "the path's end", "is": "a minimum", "energy_eV": 0.32, "lengths_Å": {"Si74–S103": 2.1, "H107–O96": 0.98, "H97–O98": 0.96, "S103–H107": 2.17, "O96–H97": 2.8, "Si74–O98": 3.96}, "bonded_neighbours_Å": {"Si74": "O77 1.62, O78 1.63, O63 1.64, S103 2.10", "O96": "H107 0.98, Si72 1.61", "H97": "O98 0.96", "O98": "H97 0.96, H99 0.96", "S103": "C102 1.84, Si74 2.10", "H107": "O96 0.98"}, "bader_charges_e": {"Si74": 3.23, "O96": -1.47, "H97": 0.58, "O98": -1.18, "S103": -0.79, "H107": 0.6}, "gap_eV": {"r²SCAN+rVV10": 5.07, "HSE06-D3(BJ)": 5.87}, "dipole_e_Å": -0.33}, {"state": "the surface after the step", "is": "a minimum", "lengths_Å": {"Si74–S103": 2.1, "H107–O96": 0.97, "S103–H107": 2.18}, "bonded_neighbours_Å": {"Si74": "O77 1.62, O78 1.63, O63 1.64, S103 2.10", "O96": "H107 0.97, Si72 1.61", "S103": "C102 1.84, Si74 2.10", "H107": "O96 0.97"}, "bader_charges_e": {"Si74": 3.23, "O96": -1.47, "S103": -0.77, "H107": 0.6}, "gap_eV": {"r²SCAN+rVV10": 5.14, "HSE06-D3(BJ)": 5.93}, "band_edges_from_the_vacuum_eV": {"r²SCAN+rVV10": {"highest_filled": -6.85, "lowest_empty": -1.71}, "HSE06-D3(BJ)": {"highest_filled": -7.44, "lowest_empty": -1.51}}, "dipole_e_Å": -0.3}, {"state": "the leaving gas", "is": "a molecule of H₂O", "lengths_Å": {"H97–O98": 0.96}, "bonded_neighbours_Å": {"H97": "O98 0.96", "O98": "H97 0.96, H99 0.96"}, "bader_charges_e": {"H97": 0.57, "O98": -1.13}, "homo_lumo_gap_eV": {"r²SCAN+rVV10": 7.22, "HSE06-D3(BJ)": 7.97}}], "vibrations_at_its_top": {"method": "r²SCAN+rVV10, harmonic, with imaginary wavenumbers written as negative", "moving_atoms": "CH6O2SSi", "zero_point_energy_less_the_reactants_eV": -0.01, "wavenumbers_per_cm": [3777, 3149, 3132, 3041, 2242, 1756, 1479, 1469, 1405, 1340, 1218, 1052, 997, 979, 908, 829, 721, 706, 640, 595, 502, 479, 392, 380, 289, 251, 227, 194, 146, 131, 77, 60, -442]}, "positions_Å": {"saddle 1": "O63 7.31 2.80 13.51; Si72 8.12 6.50 14.75; Si74 7.53 1.96 14.92; O77 6.28 0.86 15.01; O78 8.68 0.72 14.73; O96 7.66 5.23 15.73; H97 6.96 4.35 15.70; O98 6.60 3.09 15.91; H99 5.66 2.88 15.84; C102 8.96 2.52 17.83; S103 9.36 3.06 16.14; H104 7.96 2.83 18.10; H105 9.04 1.43 17.89; H106 9.68 2.97 18.51; H107 8.48 4.62 16.01", "the surface after the step": "O63 7.17 2.85 13.51; Si72 8.40 6.56 14.69; Si74 7.36 1.90 14.84; O77 6.14 0.84 14.83; O78 8.73 1.02 14.88; O96 7.29 6.01 15.71; C102 5.44 3.44 16.49; S103 7.22 3.01 16.63; H104 5.24 3.94 15.54; H105 4.84 2.55 16.59; H106 5.24 4.14 17.30; H107 7.40 5.09 16.01"}}, {"sort": "scission of its S–H bond", "equation": "MeSH → SMe* + H*, by S–H scission, opening one of the face's Si–O bonds", "reacting_bonds": {"where_the_path's_search_began": "with the molecule's H brought to an O atom bonded to two Si, and its S to a Si atom bonded to four O, across the bond between those", "bonds_to_form": ["H107–O80", "S103–Si75"], "bonds_to_break": ["S103–H107", "O80–Si75"]}, "outcome": "One saddle was found on the path. Another proposed path has a saddle 0.29 eV lower in r²SCAN+rVV10, but was passed over, as its product was poorer or its other stages higher or not found.", "clusters": "A value “on a cluster” is the slab's in ωB97M-V, plus the named method's less ωB97M-V's on CH10O4SSi2, which is cut from each structure around the reacting atoms, with H on its 6 cut bonds. A gas is its own cluster. Those runs are the DFT code's, all-electron and scalar-relativistic, with the functionals in x2c-TZVPPall with added diffuse functions, and with no counterpoise correction. CCSD(T) is on restricted Hartree–Fock orbitals, with a frozen core and frozen natural orbitals, in x2c-TZVPPall, and MP2 adds the step to x2c-QZVPPall with diffuse functions, without extrapolating. Whatever the cluster leaves out, such as most of a molecule's binding by dispersion, stays the hybrid's. As a test of the cut, the change from r²SCAN+rVV10 to ωB97M-V in the barrier differs by 0.03 eV between cluster and slab, or 2% of that value.", "values": [{"quantity": "barrier, from the bound molecule to the highest saddle", "eV": {"r²SCAN+rVV10": 1.75, "HSE06-D3(BJ)": 1.82, "optB88-vdW": 1.78, "rev-vdW-DF2": 1.68, "ωB97M-V": 1.93}, "agreement": "The slab's 5 methods with dispersion span 0.25 eV, or 14% of r²SCAN+rVV10's value."}, {"quantity": "energy of the highest saddle, from the reactants apart", "eV": {"r²SCAN+rVV10": 1.07, "CCSD(T) on a cluster": 1.38, "HSE06-D3(BJ)": 1.06, "optB88-vdW": 0.99, "rev-vdW-DF2": 1.01, "ωB97M-V": 1.28}, "agreement": "The slab's 5 methods with dispersion agree on the sign, and span 0.29 eV, or 27% of r²SCAN+rVV10's value."}, {"quantity": "reaction energy with all the products on the surface, from the reactants apart", "eV": {"r²SCAN+rVV10": 0.08, "CCSD(T) on a cluster": 0.21, "HSE06-D3(BJ)": 0.05, "optB88-vdW": 0.08, "rev-vdW-DF2": 0.16, "ωB97M-V": 0.14}, "agreement": "The slab's 5 methods with dispersion agree on the sign, and span 0.11 eV, about a value near zero."}], "states": [{"state": "the saddle", "is": "a saddle", "energy_eV": 1.07, "lengths_Å": {"H107–O80": 1.22, "S103–Si75": 2.31, "S103–H107": 1.61, "O80–Si75": 1.86}, "angles_deg": {"S103–H107–O80": 128, "Si75–O80–H107": 88, "H107–S103–Si75": 65, "O80–Si75–S103": 75}, "imaginary_wavenumber_per_cm": 973, "bonded_neighbours_Å": {"Si75": "O73 1.65, O64 1.67, O89 1.68, O80 1.86, S103 2.31", "O80": "H107 1.22, Si79 1.63, Si75 1.86", "S103": "H107 1.61, C102 1.82, Si75 2.31", "H107": "O80 1.22, S103 1.61"}, "bader_charges_e": {"Si75": 3.25, "O80": -1.56, "S103": -0.57, "H107": 0.47, "sum over the atoms from the gas": 0.01}, "gap_eV": {"r²SCAN+rVV10": 5.28, "HSE06-D3(BJ)": 6.09}, "dipole_e_Å": -0.31}, {"state": "the path's end", "is": "a minimum", "energy_eV": 0.08, "lengths_Å": {"H107–O80": 0.97, "S103–Si75": 2.11, "S103–H107": 2.3, "O80–Si75": 3.57}, "bonded_neighbours_Å": {"Si75": "O73 1.61, O64 1.63, O89 1.64, S103 2.11", "O80": "H107 0.97, Si79 1.62", "S103": "C102 1.83, Si75 2.11", "H107": "O80 0.97"}, "bader_charges_e": {"Si75": 3.23, "O80": -1.47, "S103": -0.79, "H107": 0.62, "sum over the atoms from the gas": -0.06}, "gap_eV": {"r²SCAN+rVV10": 4.82, "HSE06-D3(BJ)": 5.62}, "dipole_e_Å": -0.46}]}], "rates": {"about": "Rates are by transition-state theory, from each named method's energies on r²SCAN+rVV10's structures, with a value for each temperature. The spread is the range of the methods' logarithms. rev-vdW-DF2 and optB88-vdW are close kin, so their agreement shows little. Gases are ideal, with their translation, rigid rotation, symmetry number and spin. Calculated vibrations are r²SCAN+rVV10's harmonic ones, of the whole molecule and of the surface's light atoms that it engages. A small imaginary one counts as real, and any under 50 cm⁻¹ is raised to that. Estimated vibrations come from a rule of ours, which turns a gas's rigid motions into soft vibrations and is fitted to calculated ones, so their prefactors are only typical ones. On 919 calculated states, most of them outside that fit, it misses the free energy's thermal part by 12% on average (about 13-fold in a rate at 280 °C), and by far more with bulky ligands, so it's shifted to match a like calculated state where there is one. Every site is taken to cover 0.2 nm², to match the calculated one, to ignore its neighbours and to trap each molecule that strikes it while it's empty. Desorption follows from that by detailed balance. “At once” marks a constant over kT/h, about 10¹³ s⁻¹, where this theory fails and no spread is given. A reaction's rate is how fast an unreacted site is converted for good, if that were its only reaction. A product can fall back until its by-product leaves, or until a further step uses it up, which is assumed to take a second. Only the time that a site spends unreacted is counted, so a rate can exceed that step's. The rate includes the wait for a molecule, so it can't exceed the collisions, and methods that all reach that limit may still differ on the barrier. Tunnelling, other conformers and a weakly bound molecule's free gliding are left out, so the spread isn't the whole error. These are single steps on an ideal face, and not rates of growth.", "celsius": [150, 250, 350, 450], "gas_pressure_Pa": 10, "log10_collisions_with_a_site_per_second": [4.6, 4.5, 4.5, 4.5], "the_whole_molecule": {"vibrations": "calculated", "entropy_of_adsorption_J_per_mol_K_at_250_C_and_1_bar": -139, "desorption": {"log10_prefactor_per_second_at_250_C": 15.5, "arrhenius_activation_energy_eV_at_250_C": {"r²SCAN+rVV10": 0.56, "rev-vdW-DF2": 0.55, "optB88-vdW": 0.67, "HSE06-D3(BJ)": 0.65, "ωB97M-V": 0.54}, "log10_rate_constant_per_second": {"r²SCAN+rVV10": [8.9, 10.2, 11.0, 11.6], "rev-vdW-DF2": [8.9, 10.2, 11.1, 11.6], "optB88-vdW": [7.5, 9.1, 10.1, 10.8], "HSE06-D3(BJ)": [7.8, 9.3, 10.3, 11.0], "ωB97M-V": [9.1, 10.4, 11.2, 11.8], "spread": [1.6, 1.3, 1.1, 1.0]}}, "log10_share_of_sites_taken_if_it_did_not_react": {"r²SCAN+rVV10": [-4.3, -5.7, -6.5, -7.2], "rev-vdW-DF2": [-4.4, -5.7, -6.6, -7.2], "optB88-vdW": [-2.9, -4.5, -5.6, -6.4], "HSE06-D3(BJ)": [-3.3, -4.8, -5.8, -6.5], "ωB97M-V": [-4.6, -5.9, -6.7, -7.3], "spread": [1.7, 1.4, 1.1, 0.9]}}, "reactions": [{"equation": "OH* + MeSH → SMe* + H₂O", "vibrations": "calculated", "over_its_transition_state_from_the_bound_molecule": {"log10_prefactor_per_second_at_250_C": 10.8, "arrhenius_activation_energy_eV_at_250_C": {"r²SCAN+rVV10": 1.66, "rev-vdW-DF2": 1.62, "optB88-vdW": 1.76, "HSE06-D3(BJ)": 1.78, "ωB97M-V": 1.91}, "log10_rate_constant_per_second": {"r²SCAN+rVV10": [-9.0, -5.2, -2.6, -0.8], "rev-vdW-DF2": [-8.5, -4.8, -2.3, -0.5], "optB88-vdW": [-10.2, -6.1, -3.4, -1.5], "HSE06-D3(BJ)": [-10.3, -6.3, -3.6, -1.6], "ωB97M-V": [-11.9, -7.6, -4.6, -2.5], "spread": [3.4, 2.8, 2.3, 2.0]}}, "log10_reverse_rate_constant_per_second": {"r²SCAN+rVV10": [3.3, 4.7, 5.7, 6.4], "rev-vdW-DF2": [3.8, 5.1, 6.0, 6.6], "optB88-vdW": [2.2, 3.8, 4.9, 5.7], "HSE06-D3(BJ)": [2.5, 4.1, 5.1, 5.9], "ωB97M-V": [0.5, 2.5, 3.8, 4.7], "spread": [3.3, 2.6, 2.2, 1.9]}, "desorption_of_its_by_product": {"log10_prefactor_per_second_at_250_C": 15.1, "arrhenius_activation_energy_eV_at_250_C": {"r²SCAN+rVV10": 0.33, "rev-vdW-DF2": 0.26, "optB88-vdW": 0.35, "HSE06-D3(BJ)": 0.27, "ωB97M-V": 0.3}, "log10_rate_constant_per_second": {"r²SCAN+rVV10": [11.1, 11.9, 12.4, 12.7], "rev-vdW-DF2": [12.0, 12.6, 13.0, "at once"], "optB88-vdW": [10.9, 11.7, 12.2, 12.6], "HSE06-D3(BJ)": [11.9, 12.5, 12.9, 13.2], "ωB97M-V": [11.5, 12.2, 12.6, 12.9], "spread": [1.1, 0.9, 0.8, null]}}, "log10_chance_that_a_colliding_molecule_reacts_before_it_leaves": {"r²SCAN+rVV10": [-17.9, -15.4, -13.7, -12.4], "rev-vdW-DF2": [-17.4, -15.0, -13.3, -12.1], "optB88-vdW": [-17.7, -15.2, -13.5, -12.3], "HSE06-D3(BJ)": [-18.2, -15.6, -13.9, -12.6], "ωB97M-V": [-21.1, -18.0, -15.8, -14.3], "spread": [3.7, 3.0, 2.5, 2.2]}, "log10_rate_per_site_per_second_if_it_were_the_only_reaction": {"r²SCAN+rVV10": [-13.3, -10.9, -9.2, -8.0], "rev-vdW-DF2": [-12.8, -10.5, -8.8, -7.7], "optB88-vdW": [-13.1, -10.7, -9.0, -7.8], "HSE06-D3(BJ)": [-13.6, -11.1, -9.4, -8.1], "ωB97M-V": [-16.5, -13.5, -11.4, -9.8], "spread": [3.7, 3.0, 2.6, 2.1]}}, {"equation": "MeSH → SMe* + H*, by S–H scission, opening one of the face's Si–O bonds", "note": "By r²SCAN+rVV10 at 150 °C its product mostly falls back, so its rate rests on the assumed further step, and would be higher if that is quicker.", "vibrations": "calculated and estimated", "over_its_transition_state_from_the_bound_molecule": {"log10_prefactor_per_second_at_250_C": 11.9, "log10_rate_constant_per_second": {"r²SCAN+rVV10": [-8.0, -4.2, -1.7, 0.2], "rev-vdW-DF2": [-7.2, -3.6, -1.1, 0.7], "optB88-vdW": [-8.4, -4.6, -1.9, 0.0], "HSE06-D3(BJ)": [-8.9, -5.0, -2.3, -0.3], "ωB97M-V": [-10.2, -6.0, -3.2, -1.1], "spread": [3.0, 2.4, 2.1, 1.8]}}, "log10_rate_per_site_per_second_if_it_were_the_only_reaction": {"r²SCAN+rVV10": [-14.2, -14.0, -13.8, -13.7], "rev-vdW-DF2": [-15.1, -14.7, -14.4, -14.2], "optB88-vdW": [-14.2, -14.0, -13.8, -13.7], "HSE06-D3(BJ)": [-13.9, -13.8, -13.6, -13.5], "ωB97M-V": [-15.2, -14.6, -14.4, -14.1], "spread": [1.3, 0.9, 0.8, 0.7]}}]}, "run_times": ["placing of the adsorbate's starts, by geometry alone: 2 s on 4 vCPUs (Intel Xeon).", "relaxations with a learned potential, and not DFT, 2 runs (107 atoms): 2 to 14 s each on one shared H100.", "anneals by molecular dynamics, and relaxations with a learned potential, and not DFT, 3 runs (104 to 107 atoms): 34 to 86 s each on one shared H100.", "search for poses with the learned potential PET-MAD-S 1.6.0 and D3 (107 atoms): 1,071 s on 16 vCPUs (Intel Xeon).", "r²SCAN+rVV10 relaxation, with the learned potential PET-MAD choosing the steps, 14 runs (101 to 107 atoms): 36 to 117 s each on 16 vCPUs (AMD EPYC, Intel Xeon).", "r²SCAN+rVV10 single point, with a search for lower electronic states, 17 runs (101 to 107 atoms): 38 to 481 s each on 16 vCPUs (AMD EPYC, Intel Xeon).", "r²SCAN+rVV10 relaxation of a molecule in the DFT code, with the learned potential PET-MAD choosing the steps, 2 runs (3 to 6 atoms): 29 to 36 s each on 8 vCPUs (Intel Xeon).", "r²SCAN+rVV10 single point of a molecule in the DFT code, with a search for lower electronic states, 2 runs (3 to 6 atoms): 37 to 43 s each on 8 vCPUs (Intel Xeon).", "search for the step's paths with the learned potential PET-MAD and D3(BJ), 2 runs (107 atoms): 3,420 to 4,797 s each on 32 vCPUs (AMD EPYC).", "first guesses at the step's saddles with the learned potential PET-MAD and D3(BJ), 2 runs (107 atoms): 338 to 389 s each on 16 vCPUs (AMD EPYC, Intel Xeon).", "searches for saddles and their ends with a learned potential, and not DFT, 6 runs (107 atoms): 40 to 181 s each on one shared H100.", "turning groups about their bonds, with no energies, 2 runs: 2 s each on 4 vCPUs (AMD EPYC).", "checks of the proposed structures with the learned potential PET-MAD and D3(BJ), 2 runs (107 atoms): 114 to 194 s each on 8 vCPUs (Intel Xeon).", "r²SCAN+rVV10 search for saddles and their ends in the DFT code, with the learned potential PET-MAD choosing the steps, 2 runs (107 atoms): 781 to 1,184 s each on 32 vCPUs (AMD EPYC, Intel Xeon).", "rev-vdW-DF2 single point of a molecule in the DFT code, with a search for lower electronic states, 2 runs (3 to 6 atoms): 13 to 39 s each on 8 vCPUs (AMD EPYC, Intel Xeon).", "optB88-vdW single point of a molecule in the DFT code, with a search for lower electronic states, 2 runs (3 to 6 atoms): 13 to 37 s each on 8 vCPUs (AMD EPYC, Intel Xeon).", "HSE06-D3(BJ) single point of a molecule in the DFT code, with a search for lower electronic states, 2 runs (3 to 6 atoms): 15 to 32 s each on 8 vCPUs (AMD EPYC, Intel Xeon).", "ωB97M-V single point of a molecule in the DFT code, with a search for lower electronic states, 2 runs (3 to 6 atoms): 38 to 91 s each on 8 vCPUs (AMD EPYC, Intel Xeon).", "rev-vdW-DF2 single point, with a search for lower electronic states, 3 runs (101 to 107 atoms): 26 to 61 s each on 16 vCPUs (AMD EPYC, Intel Xeon).", "optB88-vdW single point, with a search for lower electronic states, 3 runs (101 to 107 atoms): 34 to 49 s each on 16 vCPUs (AMD EPYC).", "HSE06-D3(BJ) single point, with a search for lower electronic states (101 atoms): 13 s on one H200.", "ωB97M-V single point, with a search for lower electronic states (101 atoms): 24 s on one H200.", "rev-vdW-DF2 single points on 3 structures in the DFT code, with a search for lower electronic states (107 atoms): 231 s on 16 vCPUs (Intel Xeon).", "optB88-vdW single points on 3 structures in the DFT code, with a search for lower electronic states (107 atoms): 451 s on 16 vCPUs (Intel Xeon).", "HSE06-D3(BJ) single points on 3 structures in the DFT code, with a search for lower electronic states (107 atoms): 41 s on one H100.", "ωB97M-V single points on 3 structures in the DFT code, with a search for lower electronic states (107 atoms): 95 s on one H100.", "HSE06-D3(BJ) single point, with a search for lower electronic states (101 atoms): 16 s on one H100.", "ωB97M-V single point, with a search for lower electronic states (101 atoms): 26 s on one H100.", "rev-vdW-DF2 single points on 5 structures in the DFT code, with a search for lower electronic states (107 atoms): 637 s on 16 vCPUs (Intel Xeon).", "optB88-vdW single points on 5 structures in the DFT code, with a search for lower electronic states (107 atoms): 295 s on 16 vCPUs (Intel Xeon).", "HSE06-D3(BJ) single points on 5 structures in the DFT code, with a search for lower electronic states (107 atoms): 70 s on one H100.", "ωB97M-V single points on 5 structures in the DFT code, with a search for lower electronic states (107 atoms): 149 s on one H100.", "r²SCAN+rVV10 force constants by finite differences in the DFT code, 10 runs (101 to 107 atoms): 255 to 823 s each on 16 vCPUs (AMD EPYC, Intel Xeon).", "r²SCAN+rVV10 force constants by finite differences in the DFT code, 2 runs (3 to 6 atoms): 103 to 176 s each on 8 vCPUs (Intel Xeon).", "HSE06-D3(BJ) single point, with a search for lower electronic states (107 atoms): 159 s on 16 vCPUs (AMD EPYC).", "ωB97M-V single point, with a search for lower electronic states (107 atoms): 413 s on 16 vCPUs (AMD EPYC).", "single points of a molecule or a capped cluster in HSE06-D3(BJ), ωB97M-V, r²SCAN+rVV10, in a triple-zeta basis, in the DFT code, 12 runs (3 to 21 atoms): 8 to 32 s each on 8 vCPUs (AMD EPYC, Intel Xeon).", "CCSD(T) of a molecule or a capped cluster in a triple-zeta basis, with MP2 in a quadruple-zeta one, in the DFT code, 10 runs (12 to 21 atoms): 36 to 262 s each on 16 vCPUs (AMD EPYC, Intel Xeon).", "CCSD(T) of a molecule or a capped cluster in a triple-zeta basis, with MP2 in a quadruple-zeta one, in the DFT code, 2 runs (3 to 6 atoms): 5 to 7 s each on 8 vCPUs (Intel Xeon)."]}